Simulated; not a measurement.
{"formula": "SrSc2F8", "space_group": "C2/m", "property": "point defect", "of": {"defect": "Sc vacancy"}, "method": {"name": "HSE06 supercell at one k-point, with the atoms held where r²SCAN left them after a search in PBEsol, and corrected for its size", "program": "VASP 6.6.1, with our DFT code for the band gap and the permittivities, and pydefect 0.10.1 for the correction", "known_error": "This sort of defect wasn't checked systematically, but donors' levels deeper than 0.1 eV were 0.3 eV from measured ones on average, and anion vacancies' 0.5 eV; it binds localised holes less deeply than our study in r²SCAN, by up to 2 eV in the widest gaps."}, "notes": ["Charges from +3 to −3 were calculated, in a supercell of 66 atoms whose images lie 9.5 Å apart. There, at one mean-value k-point, away from Γ, VASP relaxed 61 defect structures with PBEsol, and then, with r²SCAN, the best at each charge that the defect held. A relaxation stops, often at its first step in the second functional, once it is predicted to gain under 4 meV more in the first or 8 meV in the second, and that gain is counted. One that runs out of steps may have up to 50 meV left. The size correction (after Kumagai and Oba) uses a static permittivity of 10.9 to 13.7 by axis.", "VASP then ran HSE06 on six of the defect's structures and on the perfect cell, with the atoms held. Those are the states that were stable in r²SCAN or might become so, and the hybrid hasn't tested any other charge. The valence-band top is the perfect cell's highest level, moved by r²SCAN's step from its k-point to the true top, and the gap of 8.1 eV is HSE06's by our DFT code.", "Each charge's spin was chosen at a k-point that splits degenerate levels, and in PBEsol unless another came close there, so a higher one may be the true one. Only the nearest neighbours are listed, so longer bonds may be left out.", "The remaining notes are on the crystal's structure and ground state.", "The gap of a halide in r²SCAN is typically 25 to 35% too narrow, by our tests."], "caution": "Some of these results are doubtful; see the notes after them.", "structure": {"cell": {"a": 6.547, "b": 9.784, "c": 4.026, "beta": 100.07}, "sites": [["Sr", "2a", 0, 0, 0], ["Sc", "4h", 0, 0.3237, 0.5], ["F", "4g", 0, 0.2593, 0], ["F", "4i", 0.3928, 0, 0.2216], ["F", "8j", 0.1894, 0.1388, 0.5674]], "relaxed_in": "r²SCAN", "starting_structure": "a calculated one from the Alexandria database"}, "values": {"host_band_gap_eV": 8.1, "stable_charges": [2, 1, 0, -1, -2, -3], "transition_levels": [{"charges": "+2/+1", "above_valence_band_eV": 1.0, "below_conduction_band_eV": 7.11}, {"charges": "+1/0", "above_valence_band_eV": 1.24, "below_conduction_band_eV": 6.87}, {"charges": "0/-1", "above_valence_band_eV": 1.51, "below_conduction_band_eV": 6.6}, {"charges": "-1/-2", "above_valence_band_eV": 1.93, "below_conduction_band_eV": 6.18}, {"charges": "-2/-3", "above_valence_band_eV": 2.13, "below_conduction_band_eV": 5.98}]}, "ground_state": {"method": "r²SCAN", "program": "our DFT code", "energy_above_hull_meV_per_atom": 13, "magnetic_order": "none"}, "notes_on_the_results": {"notes": ["As the Fermi level rises through the gap, the defect's charge goes from +2 to +1, then 0, then −1, then −2, then −3. (+2/+1) lies 1.00 eV above the valence-band top and 7.11 eV below the conduction-band bottom. (+1/0) lies 1.24 eV above the valence-band top and 6.87 eV below the conduction-band bottom. (0/−1) lies 1.51 eV above the valence-band top and 6.60 eV below the conduction-band bottom. (−1/−2) lies 1.93 eV above the valence-band top and 6.18 eV below the conduction-band bottom. (−2/−3) lies 2.13 eV above the valence-band top and 5.98 eV below the conduction-band bottom.", "Counting from the valence-band top, the study from r²SCAN's energies, in the same gap, has (+2/+1) at 1.11 eV; (+1/−2) unsettled at 1.24 eV; (−2/−3) at 3.39 eV. That study's energy at a charge of −2 isn't plain r²SCAN's, whose self-interaction tends to spread a carrier. The trapped hole's energy is taken from its orbital, as calculated in the same structure without that carrier.", "At a charge of −3, its 8 nearest F (at first 2.11 to 2.18 Å away) move by 0.2 to 0.4 Å outwards. At a charge of −2, with one unpaired electron and 75% of the atoms' spin on one F, its 8 nearest F (at first 2.11 to 2.18 Å away) move by up to 0.4 Å outwards and 0.1 Å inwards. At a charge of −1, one F atom nearby moves 1.4 Å towards the site, and then has 2 F at 1.61 to 1.83 Å, while one other F atom moves 1.0 Å towards the site. At a charge of 0, with one unpaired electron and 95% of the atoms' spin on two F, one F atom nearby moves 1.0 Å, and then has 1 F at 1.55 Å, while one other F atom moves 1.0 Å towards the site. At a charge of +1, with two unpaired electrons and 94% of the atoms' spin on four F, one F atom nearby moves 1.0 Å, and then has 1 F at 1.61 Å, while one other F atom moves 0.9 Å towards the site.", "At a charge of 0, HSE06 leaves a force of 1.4 eV/Å, net of any in the perfect cell, on an atom, so that state might gain up to some tenths of an eV by relaxing. With self-interaction taken out, the study in r²SCAN traps a hole 3.39 eV from the valence-band top, at a charge of −2. Methods can differ by half an eV or more on such a carrier, even on one structure.", "At a charge of +2 at least one starting structure didn't settle, or rearranged the whole cell, and is left out. At a charge of −1 or above, the vacancy's holes can bond the anions around it in many ways. So further starting structures brought those anions together, or moved one towards the empty site. The most promising new structures, if any, were also relaxed in r²SCAN, and count where it finds them clearly lower. A still lower one isn't ruled out.", "The charge −2 is stable by only 0.10 eV, which is within this method's error, so it may not be stable at all. In the study in r²SCAN, the last hole at a charge of +2 and +1 is bound hardly more deeply, if at all, than one that traps itself in the perfect crystal, which gains 1.87 eV with its self-interaction avoided. So it may belong or pass to the host, and those charges may not be stable. HSE06 often makes so wide a gap too narrow, by a few tenths of an eV or, in the widest, by over 2 eV, so levels may lie further from one edge or both than is given, and one just inside the true gap may be missed."]}, "run_times": {"this_property": ["Our DFT code, r²SCAN single point (11 atoms, 80 k-points): 13 s on 4 vCPUs (Intel Xeon).", "Our DFT code, HSE06 single point with band energies (11 atoms, 45 k-points, bands at 3 k-points): 24 s on 16 vCPUs (AMD EPYC).", "Our DFT code, r²SCAN single point with band energies (11 atoms, 175 k-points, bands at 4 k-points): 20 s on 4 vCPUs (Intel Xeon).", "Our DFT code, r²SCAN DFPT Γ-point phonons, permittivity and Born charges with their ground state (11 atoms, 80 k-points, further k-points of its own for the field's response): 18 s on 16 vCPUs (AMD EPYC).", "pydefect, finite-size charge corrections, 74 runs: 1 to 4 s each on 4 vCPUs, summing to 2.8 min.", "Its runs, timed or not, include those on the perfect crystal, and the semilocal search for the defect's structures."]}}